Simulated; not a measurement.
{"formula": "BaMg2As2", "space_group": "I4/mmm", "property": "band gap", "method": {"name": "HSE06, without phonons or spin–orbit coupling, but for the values that name the coupling", "program": "dft", "known_error": "In our tests on 150 semiconductors to which it gave 1 to 4 eV, HSE06 missed the measured gap by 0.3 eV on average, and was up to about 1 eV too narrow in ionic ones."}, "notes": ["HSE06's band edges were sought on its k-mesh, at points where the ground state's bands lie at or near their edges, and where its own levels pointed to a narrower gap. So a place that symmetry doesn't fix is usually taken from those bands, and is only rough.", "Coordinates of k are in the reciprocal axes of the conventional cell."], "structure": {"cell": {"a": 4.314, "c": 13.715}, "sites": [["Ba", "2a", 0, 0, 0], ["Mg", "4d", 0, 0.5, 0.25], ["As", "4e", 0, 0, 0.3637]], "relaxed_in": "r²SCAN+rVV10", "starting_structure": "a calculated one from the Alexandria database"}, "values": {"band_gap_eV": 1.09, "gap_type": "indirect", "valence_top_at": "near k = (0.2, 0.2, 0)", "conduction_bottom_at": "zone-boundary point k = (0, 0, 1)", "least_direct_gap_eV": 1.71, "least_direct_gap_at": "Γ", "band_gap_with_spin_orbit_eV": 1.09}, "ground_state": {"method": "r²SCAN+rVV10", "program": "dft", "energy_above_hull_meV_per_atom": 30, "band_gap_eV": 0.9, "magnetic_order": "none"}, "notes_on_the_results": {"notes": ["Spin–orbit coupling doesn't change the gap in r²SCAN on this structure, and so is taken not to change HSE06's.", "The remaining notes are on the crystal's structure and ground state.", "The crystal lies 30 meV per atom above another structure of this formula, one from the Materials Project in space group P-3m1."]}, "run_times": {"this_property": ["HSE06 single point with band energies (5 atoms, 147 k-points, bands at 5 k-points): 14 s on 16 vCPUs (AMD EPYC).", "r²SCAN single point, 2 runs (5 atoms): 5 s (64 k-points) and 12 s (288 k-points) on 4 vCPUs (AMD EPYC).", "r²SCAN single point with band energies, 2 runs (5 atoms, 200 k-points): 7 s (bands at 21 k-points) and 13 s (bands at 112 k-points) on 4 vCPUs (AMD EPYC).", "r²SCAN+SOC single point with band energies (5 atoms, 147 k-points, with a search for the band edges over many further k-points): 11 s on 16 vCPUs (AMD EPYC).", "Together these used 9.1 vCPU-minutes.", "Of these, the runs added for a study of the band edges with spin–orbit coupling (methods run: r²SCAN, r²SCAN+SOC) used 5.4 vCPU-minutes.", "A calculation may also rest on runs that weren't added for it."]}}